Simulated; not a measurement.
{"formula": "In2ZrBr4Cl2", "space_group": "C2/m", "property": "orbital make-up of the electronic states", "method": {"name": "r²SCAN+rVV10, with Löwdin's projections of the states", "program": "our DFT code", "known_error": "In our tests on 61 crystals, our DFT code and VASP agreed within 0.05 eV on a centre and 1 point on a share nine times in ten, but another choice of orbitals often changes a share by 10 to 60% of itself, and typically moves a centre by 0.1 eV, or by 0.3 for an early metal's d and 0.7 for a metal's p."}, "notes": ["Our DFT code projects the states on free atoms' orbitals, made orthogonal by Löwdin's method, and our own script averages over energy, so counts and shares are approximate.", "A shell's centre is the mean energy of the middle 80% of its filled states, over all its element's atoms, and its marks are the means around their 10% and 90% points. Its count includes its share of the bonds, so a formally empty shell has one too.", "Energies are from the valence-band top, and states are counted down to −17 eV. A shell may have gaps between its marks, so its centre is a mean and needn't be a level. Weight in a distant band can pull a mark far out, and the centre too.", "The shares of the highest filled and the lowest empty state are means over any states that are degenerate with them. Those within 0.3 eV can differ, since a flatter band nearby can outweigh that state.", "The rest of the states lies in shells that aren't named, such as most elements' outer s, or in no orbital, as between the atoms. Most metals' empty p shells aren't projected on, so their neighbours' counts and shares take in part of that weight.", "These states are calculated without spin–orbit coupling, which would split Br 4p and In 5p.", "The remaining notes are on the crystal's structure and ground state.", "The gap of a halide in r²SCAN+rVV10 is typically 25 to 35% too narrow, by our tests."], "structure": {"cell": {"a": 12.217, "b": 7.386, "c": 7.547, "beta": 127.55}, "sites": [["In", "4i", 0.2441, 0, 0.7392], ["Zr", "2a", 0, 0, 0], ["Br", "8j", 0.0397, 0.2502, 0.7951], ["Cl", "4i", 0.2467, 0, 0.3119]], "relaxed_in": "r²SCAN+rVV10", "starting_structure": "a calculated one from the Alexandria database"}, "values": {"filled_shells": {"In 5s": {"electrons_per_atom": 2.0, "centre_eV": -2.1, "lower_mark_eV": -4.3, "upper_mark_eV": -0.3}, "In 5p": {"electrons_per_atom": 0.7, "centre_eV": null, "lower_mark_eV": null, "upper_mark_eV": -1.4}, "Zr 4d": {"electrons_per_atom": 2.5, "centre_eV": null, "lower_mark_eV": null, "upper_mark_eV": -1.8}, "Br 4p": {"electrons_per_atom": 5.3, "centre_eV": -2.2, "lower_mark_eV": -3.8, "upper_mark_eV": -1.0}, "Cl 3p": {"electrons_per_atom": 5.4, "centre_eV": -2.65, "lower_mark_eV": -4.0, "upper_mark_eV": -1.3}}, "shares_within_0.3_eV_of_the_valence_band_top_percent": {"In 5s": 47, "Br 4p": 41, "Cl 3p": 9, "Zr 4d": 1, "In 5p": 1, "the rest": 1}, "shares_within_0.3_eV_of_the_conduction_band_bottom_percent": {"Zr 4d": 77, "Br 4p": 10, "In 5p": 9, "Cl 3p": 1, "the rest": 2}, "shares_of_the_highest_filled_state_percent": {"In 5s": 50, "Br 4p": 44, "Cl 3p": 5, "the rest": 1}, "shares_of_the_lowest_empty_state_percent": {"Zr 4d": 83, "In 5p": 9, "Br 4p": 6, "the rest": 2}}, "ground_state": {"method": "r²SCAN+rVV10", "program": "our DFT code", "energy_above_hull_meV_per_atom": 1, "magnetic_order": "none"}, "notes_on_the_results": {"notes": ["Part of In 5p lies far down, among the s bands, which pull its lower mark down to −14.6 eV, and can pull its centre too, which comes out at −4.79 eV, so neither is given as a value.", "Part of Zr 4d lies far down, among the s bands, which pull its lower mark down to −11.3 eV, and can pull its centre too, which comes out at −3.71 eV, so neither is given as a value."]}, "run_times": {"this_property": ["Our DFT code, r²SCAN+rVV10 single point with density of states (9 atoms, 5×5×5 k-mesh, 11×11×11 k-mesh for the density of states): 42 s on 16 vCPUs (Intel Xeon)."]}}